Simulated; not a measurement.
{"formula": "MnPd3Pt4", "space_group": "C2/m", "property": "plasma frequency and Fermi velocity", "method": {"name": "r²SCAN", "program": "The DFT code and BoltzTraP2 26.3.1", "known_error": "In our tests on 28 metals, its plasma frequencies missed the measured ones by 13% in the median and were mostly too high, most of all in the magnets Fe and FeSn, at 1.7 and 2.6 times the measured."}, "notes": ["These are the figures of the magnetic order that is given, and can change much with that order.", "The remaining notes are on the crystal's structure and ground state.", "r²SCAN can give a metal moments that are too large, or that the real one lacks, and can choose the wrong order."], "caution": "Some of these results are doubtful; see the notes after them.", "structure": {"cell": {"a": 18.252, "b": 2.775, "c": 4.757, "beta": 94.87}, "sites": [["Mn", "2a", 0, 0, 0], ["Pd", "2d", 0, 0.5, 0.5], ["Pd", "4i", 0.2512, 0, 0.751], ["Pt", "4i", 0.1234, 0, 0.3765], ["Pt", "4i", 0.3782, 0, 0.1226]], "relaxed_in": "r²SCAN", "starting_structure": "a calculated one from the Alexandria database"}, "values": {"plasma_frequency_eV": null, "rms_fermi_velocity_1e5_m_per_s": null, "resistivity_times_mean_free_path_1e-16_ohm_m2": null}, "ground_state": {"method": "r²SCAN", "program": "dft", "energy_above_hull_meV_per_atom": 26, "magnetic_order": "antiferromagnetic"}, "notes_on_the_results": {"notes": ["The sums over the Fermi surface are at 300 K, without spin–orbit coupling. The plasma frequency is Drude's, unscreened. All electrons are taken to have one mean free path λ, which isn't calculated. Correlations that make electrons heavier are left out. The figures below failed a check, so they are only a guide, and aren't given as values.", "The plasma frequency is 4.97 eV along b, 4.27 along c and 2.86 normal to the bc plane, with a root mean square of 4.13. The root-mean-square velocity is 2.62 × 10⁵ m/s. On their own k-mesh, these sums have 1.43 states per eV and atom at the Fermi level.", "The resistivity times λ is 6.58 × 10⁻¹⁶ Ω m² along b, 7.96 along c and 15.2 normal to the bc plane, with a harmonic mean of 8.73.", "These figures aren't settled: between the two densest k-meshes that were used, the lowest, the middle and the highest plasma frequency differ by 0.11, 0.29 and 0.34 eV, and their root mean square by 6%.", "These figures fail our check of the slopes at some points, where the interpolated ones are about 15% too shallow.", "The remaining notes are on the crystal's structure and ground state.", "Another structure of this formula, one from Alexandria in space group I4/mmm, lies 20 meV per atom below the crystal."]}, "run_times": {"this_property": ["r²SCAN single point with band energies, 60 runs (16 atoms, 420 k-points, spin-polarised): from 75 s (bands at 160 k-points) to 5.3 min (bands at 291 k-points) on 16 vCPUs, summing to 1.9 h.", "BoltzTraP2, band interpolation and Boltzmann transport, 3 runs (16 atoms, 30 bands): from 7 s (162 irreducible k-points) to 18 s (1,202 irreducible k-points) on 4 vCPUs (Intel Xeon), summing to 35 s.", "BoltzTraP2, band interpolation and Boltzmann transport, 2 runs (16 atoms, 30 bands): 51 s (3,502 irreducible k-points) and 4.7 min (9,922 irreducible k-points) on 32 vCPUs (AMD EPYC).", "Together these used 34 vCPU-hours."]}}